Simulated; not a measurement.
{"reaction": "Ti(NEtMe)(OMe)3 → TiH(OMe)3 + MeN=CHMe", "what": "β-Hydride elimination from NEtMe in (ethylmethylamido)trimethoxotitanium, in the gas", "ligands": {"NEtMe": "ethylmethylamido", "OMe": "methoxo"}, "about": "Each species is calculated as one uncharged molecule in vacuum, in its lowest form found, whatever its form in a real solid, liquid or vapour. Molecules are chosen to fill series, and some have never been made.", "series": ["β-Hydride elimination from NEtMe in M(NEtMe)(OMe)3, in the gas", "β-Hydride elimination from X in Ti(OMe)3X, in the gas", "β-Hydride elimination from NEtMe in Ti(NEtMe)Z3, in the gas"], "method": {"program": "The DFT code, in Gaussian basis sets, with all electrons and scalar relativity (X2C).", "structures": "Shapes, conformers and spins were searched with the learned potential OrbMol-v2. The lowest few of each spin were then relaxed in PBE0-D3(BJ), which also gave the harmonic vibrations. That used x2c-TZVPPall on C and H, and the energies' basis on other atoms.", "energies": "Single points on those structures, each with a search for lower electronic states, in x2c-TZVPPall (quadruple zeta from K on) with added diffuse functions, and with no counterpoise correction. Open shells are unrestricted, and so is a singlet where that lowers it. Each species has the spin that is lowest in ωB97M-V, which is the main method. ωB97M(2) is a double hybrid.", "CCSD(T)": "On restricted Hartree–Fock orbitals, in x2c-TZVPPall, plus MP2's change on going to x2c-QZVPPall with added diffuse functions. Hf to Hg instead have cc-pwCVTZ-PP and cc-pwCVQZ-PP, with core potentials. The valence is correlated, with any shells just under it, and the rest is frozen. It isn't extrapolated to a complete basis.", "thermal_terms": "An ideal gas at 1 bar, of rigid rotors with PBE0-D3(BJ)'s unscaled harmonic vibrations. The entropy of modes under about 100 cm⁻¹ is damped by Grimme's formula. Only one conformer counts, so entropies and free energies of floppy molecules are rough. All the methods share these terms, and the spin–orbit shift.", "charges_and_bond_orders": "Intrinsic charges and spin populations come from the DFT code's own form of intrinsic atomic orbitals, and bond orders are Wiberg–Mayer indices in similar orbitals.", "spin_orbit_coupling": "Only degenerate radicals' first-order lowering is counted, from their PBE0 orbitals, or for a free atom from the DFT code's built-in PBE atom."}, "check_against_measurements": "This kind of step is unchecked, as the check had no such case. On 16 measured enthalpies of reductive elimination (of H2, CH4, SiH4 or a halogen, mostly from groups 13 and 14), ωB97M-V is off by a mean of 11 kJ/mol (3.7%), and passes the marks that were set beforehand.", "check_of_the_search": "Of 139 random reactions that were searched again, with 2.5 times the effort and other random starts, 0 of 263 species and 2 of 32 saddles came out over 4 kJ/mol lower. The largest fall in a barrier was 41 kJ/mol (13%). The reaction enthalpies moved by a mean of 0.1 kJ/mol (0.04%). That leaves out 1 whose repeat hadn't ended.", "products_less_reactants": {"enthalpy_at_298_K_kJ_per_mol": {"ωB97M-V": 158.9, "PBE0-D3(BJ)": 174.8, "r²SCAN-D4": 174.4, "ωB97M(2)": 168.0, "CCSD(T)": 170.9}, "agreement": "The 5 values agree on its sign. They span 16 kJ/mol, or 10% of ωB97M-V's.", "its_parts_kJ_per_mol": {"ωB97M-V electronic energy": 176.9, "spin–orbit shift": 0.0, "PBE0-D3(BJ) zero-point energy": -18.1, "heating to 298 K": 0.0}, "PBE0-D3(BJ)_entropy_at_298_K_J_per_mol_K": 167, "ωB97M-V_Gibbs_energy_at_1_bar_kJ_per_mol": {"298 K": 109, "500 K": 73, "700 K": 36}, "D3(BJ)_dispersion's_part_of_PBE0's_value_kJ_per_mol": 20.0}, "barrier": {"path": "One step, in the reactant's spin, in which a hydrogen moves from the ligand's β carbon to the centre, through a four-membered ring. No other mechanism was searched, and one may be faster.", "search": "It's the lowest found in 40 tries with the learned potential OrbMol-v2, refined in PBE0-D3(BJ). It was followed downhill to both sides in PBE0-D3(BJ) too.", "check_against_measurements": "This reaction counts as unchecked, as the check had too few cases like it. A check on 9 measured activation energies (of β-hydride elimination from alkyls of B, Al and Ga, and of the decay of SiH4, Si2H6 and GeH4) missed its marks, as only 5 gave a saddle in PBE0. With ωB97M-V added for such saddles, 9 of the same cases give one, and ωB97M-V is off by a mean of 10 kJ/mol (6.3%), and most on Si2H6, whose saddle lies under its products. Its changes between like molecules are 83% off, and too few are clear for a verdict.", "from_the_separate_reactants_to_the_saddle_without_tunnelling": {"enthalpy_at_298_K_kJ_per_mol": {"ωB97M-V": 170.4, "PBE0-D3(BJ)": 181.0, "r²SCAN-D4": 172.8, "ωB97M(2)": 175.1, "CCSD(T)": 175.0}, "agreement": "The 5 values agree on its sign. They span 11 kJ/mol, or 6% of ωB97M-V's.", "its_parts_kJ_per_mol": {"ωB97M-V electronic energy": 185.8, "spin–orbit shift": 0.0, "PBE0-D3(BJ) zero-point energy": -12.9, "heating to 298 K": -2.5}, "PBE0-D3(BJ)_entropy_at_298_K_J_per_mol_K": -23, "ωB97M-V_Gibbs_energy_at_1_bar_kJ_per_mol": {"298 K": 177, "500 K": 180, "700 K": 181}, "D3(BJ)_dispersion's_part_of_PBE0's_value_kJ_per_mol": -2.7}, "saddle_in_PBE0-D3(BJ)": {"imaginary_wavenumber_cm⁻¹": 183, "breaking": [{"bond": "C–H", "length_Å": 2.013, "order": 0.14}, {"bond": "Ti–N", "length_Å": 2.34, "order": 0.28}], "forming": [{"bond": "Ti–H", "length_Å": 1.758, "order": 0.63}], "moving_hydrogen's_intrinsic_charge_e": -0.31, "centre's_intrinsic_charge_e": 1.38, "atoms_Å": "Ti 0.000 0.000 0.000; C 0.347 1.442 2.880; C 0.881 0.102 2.506; N 0.126 -0.885 2.163; C 0.726 -2.206 2.238; H -0.633 1.622 2.446; H 0.254 1.457 3.972; H 1.034 2.235 2.589; H 1.928 -0.082 2.780; H 1.440 0.744 0.682; H 0.520 -2.623 3.227; H 0.285 -2.857 1.489; H 1.813 -2.187 2.090; C 0.412 -2.340 -1.785; O 0.214 -1.702 -0.562; H -0.455 -2.962 -2.033; H 0.562 -1.616 -2.593; H 1.292 -2.989 -1.732; C -2.790 0.215 1.096; O -1.644 0.628 0.423; H -3.463 -0.327 0.423; H -3.329 1.088 1.479; H -2.539 -0.438 1.939; C 1.225 1.656 -2.295; O 0.390 0.909 -1.480; H 2.090 2.022 -1.733; H 1.588 1.052 -3.134; H 0.685 2.517 -2.703"}}, "rates": {"method": "Transition-state theory for this one path, with no tunnelling or recrossing. It's capped where the step or its reverse would outrun the collisions of hard spheres 5 Å across. It's the forward rate alone, in the high-pressure limit, so a small molecule at a reactor's pressure can be far slower, and a surface far faster. The rates aren't checked against measurements, and an error of 10 kJ/mol changes one 8-fold at 300 °C. The methods share their entropies, whose error can be tenfold too, and isn't in the spread.", "200 °C": {"log10_of_the_rate_per_s": {"ωB97M-V": -6.8, "PBE0-D3(BJ)": -8.0, "r²SCAN-D4": -7.1, "ωB97M(2)": -7.3, "CCSD(T)": -7.3}, "spread_across_methods_in_powers_of_ten": 1.2, "in_ωB97M-V": {"set_by": "the saddle", "ΔH_kJ_per_mol": 170, "log10_of_the_prefactor_of_exp(−ΔH/RT)_per_s": 12.0}}, "300 °C": {"log10_of_the_rate_per_s": {"ωB97M-V": -3.4, "PBE0-D3(BJ)": -4.3, "r²SCAN-D4": -3.6, "ωB97M(2)": -3.8, "CCSD(T)": -3.8}, "spread_across_methods_in_powers_of_ten": 1.0, "in_ωB97M-V": {"set_by": "the saddle", "ΔH_kJ_per_mol": 170, "log10_of_the_prefactor_of_exp(−ΔH/RT)_per_s": 12.1}}, "400 °C": {"log10_of_the_rate_per_s": {"ωB97M-V": -0.9, "PBE0-D3(BJ)": -1.7, "r²SCAN-D4": -1.1, "ωB97M(2)": -1.3, "CCSD(T)": -1.3}, "spread_across_methods_in_powers_of_ten": 0.8, "in_ωB97M-V": {"set_by": "the saddle", "ΔH_kJ_per_mol": 170, "log10_of_the_prefactor_of_exp(−ΔH/RT)_per_s": 12.3}}}, "species": [{"species": "Ti(NEtMe)(OMe)3", "name": "(ethylmethylamido)trimethoxotitanium", "formula": "C6H17NO3Ti", "spin": "singlet", "starts_relaxed": {"by the learned potential": 40, "by DFT, until clearly higher": 3}, "in_PBE0-D3(BJ)": {"bonds_to_the_centre": [{"ligand": "NEtMe", "count": 1, "distances_Å": {"Ti–N": 1.882}, "bond_order": 1.0, "relaxed_force_constant_N_per_m": 330, "ligand's_intrinsic_charge_e": -0.29}, {"ligand": "OMe", "count": 2, "distances_Å": {"Ti–O": 1.802}, "bond_order": 0.93, "relaxed_force_constant_N_per_m": 343, "ligand's_intrinsic_charge_e": -0.4}, {"ligand": "OMe", "count": 1, "distances_Å": {"Ti–O": 1.79}, "bond_order": 0.97, "relaxed_force_constant_N_per_m": 357, "ligand's_intrinsic_charge_e": -0.37}], "angles_degrees": {"N–Ti–O": [108, 109], "O–Ti–O": [107, 112, 114]}, "centre's_charge_e": {"intrinsic": 1.45, "Bader": 2.26}, "dipole_moment_D": 0.61, "highest_filled_level_eV": -6.18, "orbital_gap_eV": 5.61, "zero_point_energy_kJ_per_mol": 616.4, "entropy_at_298_K_J_per_mol_K": 582, "strongest_harmonic_infrared_bands_[cm⁻¹,km/mol]": [[623, 312], [1169, 268], [1194, 808], [1222, 352], [2998, 245]], "atoms_Å": "Ti 0.000 0.000 0.000; C -1.785 3.330 -0.329; C -0.419 2.752 -0.668; N -0.464 1.396 -1.175; C -0.936 1.271 -2.530; H -2.432 3.370 -1.206; H -2.275 2.715 0.428; H -1.687 4.346 0.059; H 0.205 2.770 0.233; H 0.090 3.397 -1.399; H -0.305 1.844 -3.223; H -1.966 1.628 -2.649; H -0.913 0.225 -2.839; C 2.969 0.564 -0.302; O 1.790 0.028 0.202; H 3.603 0.922 0.516; H 3.530 -0.195 -0.857; H 2.770 1.404 -0.977; C -0.995 -2.853 -0.628; O -0.562 -1.538 -0.723; H -1.625 -3.002 0.255; H -1.580 -3.119 -1.514; H -0.142 -3.538 -0.565; C -0.424 0.779 2.906; O -0.708 0.338 1.620; H -0.729 1.824 3.030; H -0.969 0.178 3.641; H 0.647 0.704 3.126"}}, {"species": "TiH(OMe)3", "name": "hydridotrimethoxotitanium", "formula": "C3H10O3Ti", "spin": "singlet", "starts_relaxed": {"by the learned potential": 32, "by DFT, until clearly higher": 1}, "in_PBE0-D3(BJ)": {"bonds_to_the_centre": [{"ligand": "H", "count": 1, "distances_Å": {"Ti–H": 1.7}, "bond_order": 0.84, "relaxed_force_constant_N_per_m": 171, "ligand's_intrinsic_charge_e": -0.31}, {"ligand": "OMe", "count": 3, "distances_Å": {"Ti–O": 1.771}, "bond_order": 1.03, "relaxed_force_constant_N_per_m": 388, "ligand's_intrinsic_charge_e": -0.34}], "angles_degrees": {"H–Ti–O": [105], "O–Ti–O": [114]}, "centre's_charge_e": {"intrinsic": 1.35, "Bader": 2.19}, "dipole_moment_D": 2.7, "highest_filled_level_eV": -7.74, "orbital_gap_eV": 7.01, "zero_point_energy_kJ_per_mol": 345.5, "entropy_at_298_K_J_per_mol_K": 454, "strongest_harmonic_infrared_bands_[cm⁻¹,km/mol]": [[696, 357], [1208, 1349], [1744, 318], [3015, 270], [3088, 175]], "atoms_Å": "Ti 0.000 0.000 0.000; H -0.875 -1.439 -0.230; C 0.208 0.537 3.047; O -0.182 0.360 1.725; H 0.088 1.584 3.340; H 1.255 0.252 3.191; H -0.414 -0.078 3.703; C -1.522 2.304 -1.411; O -0.788 1.175 -1.065; H -0.889 3.020 -1.943; H -2.351 2.022 -2.066; H -1.933 2.793 -0.522; C 2.817 -0.372 -1.242; O 1.656 -0.406 -0.479; H 2.678 0.231 -2.144; H 3.640 0.053 -0.660; H 3.095 -1.387 -1.541"}}, {"species": "MeN=CHMe", "name": "N-methylethanimine", "formula": "C3H7N", "smiles": "CC=NC", "spin": "singlet"}], "run_times": ["search over shapes, conformers and spins, with the learned potential OrbMol-v2, 3 runs (11 to 28 atoms): 27 to 313 s each on 4 vCPUs (AMD EPYC).", "PBE0-D3(BJ) relaxations and vibrations, in the DFT code (28 atoms): 543 s on 16 vCPUs (AMD EPYC).", "single points in four functionals, with PBE0's charges and bond orders, in the DFT code, 2 runs (28 atoms): 153 to 199 s each on 16 vCPUs (AMD EPYC).", "PBE0-D3(BJ) relaxations and vibrations, in the DFT code (17 atoms): 99 s on 8 vCPUs (AMD EPYC).", "single points in four functionals, with PBE0's charges and bond orders, in the DFT code (17 atoms): 61 s on 8 vCPUs (AMD EPYC).", "PBE0-D3(BJ) relaxations and vibrations, in the DFT code (11 atoms): 15 s on 4 vCPUs (AMD EPYC).", "single points in four functionals, with PBE0's charges and bond orders, in the DFT code (11 atoms): 34 s on 4 vCPUs (AMD EPYC).", "CCSD(T) in a triple-zeta basis, and MP2 in a quadruple-zeta one, in the DFT code, 2 runs (28 atoms): 48 to 50 s each on one H200.", "CCSD(T) in a triple-zeta basis, and MP2 in a quadruple-zeta one, in the DFT code (17 atoms): 211 s on 16 vCPUs (AMD EPYC).", "CCSD(T) in a triple-zeta basis, and MP2 in a quadruple-zeta one, in the DFT code (11 atoms): 12 s on 8 vCPUs (AMD EPYC).", "search for the saddle point, with the learned potential OrbMol-v2 (28 atoms): 1,253 s on 4 vCPUs (AMD EPYC).", "PBE0-D3(BJ) saddle search and vibrations, in the DFT code (28 atoms): 916 s on 16 vCPUs (AMD EPYC)."]}